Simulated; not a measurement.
{"formula": "Na4B2O5", "space_group": "C2/c", "property": "relaxed structure and formation energy", "method": {"name": "r²SCAN", "program": "dft", "known_error": "On oxides and halides in our tests, it missed measured formation enthalpies by 0.07 eV per atom and volumes by 1% on average. Its competing phases and elements may have used any of our builds. Put on one zero, their energies agreed within 0.13 meV per atom in nine of ten, but about one magnetic run in fifty ended in another state."}, "notes": ["A learned potential took the relaxation's first steps, and DFT finished it. No distortion of lower symmetry was looked for, except any that an order of spins or orbitals brings, so the crystal may be unstable against one.", "The hull is built from a list of measured and predicted phases of these elements, in the same method. Most of those were relaxed by a learned potential and then loosely by DFT, which in a few left the potential's cell as it was.", "A label such as Na1 counts that element's sites, in the structure's order.", "The formation energy is relative to bcc Na, α-rhombohedral B and O₂ molecules.", "Our list of phases has no other structure of this formula, so none was compared.", "The gap in r²SCAN is typically 20 to 30% too narrow, by our tests."], "structure": {"cell": {"a": 10.605, "b": 7.965, "c": 6.213, "beta": 110.46}, "sites": [["Na", "8f", 0.133, 0.0368, 0.4226], ["Na", "8f", 0.1417, 0.3267, 0.7734], ["B", "8f", 0.0914, 0.3377, 0.1669], ["O", "4e", 0, 0.4279, 0.25], ["O", "8f", 0.0452, 0.197, 0.0397], ["O", "8f", 0.2167, 0.4021, 0.2152]], "relaxed_in": "r²SCAN", "before_relaxation": {"source": "a measured one from the Crystallography Open Database", "space_group": "C2/c", "cell": {"a": 10.618, "b": 8.015, "c": 6.287, "beta": 110.1}, "sites": [["Na", "8f", 0.1336, 0.0359, 0.4243], ["Na", "8f", 0.1421, 0.3277, 0.7719], ["B", "8f", 0.0917, 0.3368, 0.1683], ["O", "4e", 0, 0.4262, 0.25], ["O", "8f", 0.0463, 0.1975, 0.0409], ["O", "8f", 0.2167, 0.4001, 0.2178]]}}, "values": {"formation_energy_eV_per_atom": -2.263, "energy_above_hull_meV_per_atom": 0, "cohesive_energy_eV_per_atom": 5.07, "band_gap_eV": 4.55, "gap_is_direct": false, "least_direct_gap_eV": 4.57, "density_g_per_cm3": 2.61, "volume_Å3_per_atom": 11.18, "magnetic_order": "none", "dimensions_of_bonding": 3, "is_polar": false, "nearest_neighbours_Å": {"B–O": 1.36, "Na–O": 2.31}, "neighbours": {"Na1": "5 O at 2.31 to 2.57 Å", "Na2": "6 O at 2.35 to 2.65 Å [2 more O at 3.12 to 3.17 Å]", "B": "3 O (2 at 1.36 and 1 at 1.44 Å)", "O1": "2 B at 1.44 Å (120° apart) and 2 Na at 2.44 Å", "O2": "1 B at 1.36 Å and 5 Na at 2.31 to 2.57 Å", "O3": "1 B at 1.36 Å and 5 Na at 2.31 to 2.65 Å"}, "shortest_distances_of_other_pairs_Å": {"Na–B": 2.68, "Na–Na": 2.89}, "lowest_mixture_of_other_formulas": [{"formula": "Na3BO3", "space_group": "P2_1/c", "share_of_atoms": 0.636, "formation_energy_eV_per_atom": -2.142, "structure_is_from": "the Materials Project"}, {"formula": "NaBO2", "space_group": "R-3c", "share_of_atoms": 0.364, "formation_energy_eV_per_atom": -2.435, "structure_is_from": "the Materials Project"}], "energy_above_that_mixture_meV_per_atom": -14}, "measured": ["Measured at an unlisted temperature: a = 10.618 Å, b = 8.015 Å, c = 6.287 Å and β = 110.10° (König et al., Zeitschrift für anorganische und allgemeine Chemie 449, 91, 1979; COD 1524718). The relaxed volume is 2.1% smaller. In the measured cell, the relaxed fractional coordinates put every atom within 0.03 Å of its measured place.", "Measured: volume 11.42 Å³/atom (diffraction)."], "notes_on_the_results": {"notes": ["Through its 5 O, Na1 shares edges with 7 Na, and corners with 6 Na (Na–O–Na 87 to 156°) and 5 B. Through its 6 O, Na2 shares a face with 1 Na, edges with 4 Na and 2 B, and corners with 10 Na (Na–O–Na 87 to 161°) and 3 B. Through its 3 O, B shares edges with 2 Na, and corners with 8 Na and 1 B (B–O–B 120°).", "The relaxed crystal is itself among the listed phases, one from the Materials Project, and the Materials Project or the COD lists a sample in its space group.", "No moments survive from a start with parallel spins.", "The band gap is indirect, from a point near k = (0.19, 0, −0.52) to Γ. The least direct gap lies at Γ. Here k is in the reciprocal axes of the conventional cell."]}, "run_times": {"relaxation_and_ground_state": ["The learned potential PET-MAD, first guess at the structure, which DFT may not use (22 atoms): 13 s on 4 vCPUs (AMD EPYC).", "r²SCAN single point (22 atoms, 36 k-points, spin-polarised): 12 s on 4 vCPUs (AMD EPYC).", "r²SCAN single point (22 atoms, 175 k-points): 6 s on 16 vCPUs (AMD EPYC).", "r²SCAN relaxation (22 atoms, 36 k-points, 6 steps): 6 s on 16 vCPUs (AMD EPYC).", "r²SCAN single point with band energies (22 atoms, 36 k-points, bands at 89 k-points): 7 s on 16 vCPUs (AMD EPYC).", "r²SCAN single point with band energies (22 atoms, 36 k-points, bands at 23 k-points): 10 s on 4 vCPUs (AMD EPYC).", "Together these used 7.4 vCPU-minutes."]}}